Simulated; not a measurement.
{"formula": "Lu3Mg2CrS8", "space_group": "R-3m", "property": "electric field gradients and quadrupole couplings", "method": {"name": "r²SCAN", "program": "dft", "known_error": "In our tests on 74 crystals, none a known magnet or with a U, 83 quadrupole couplings lay typically 10% from the measured ones, but small ones can be far off, and in four salts with nearly degenerate d orbitals Fe's Mössbauer splittings were mostly 1.6 to 3 times too large."}, "notes": ["The gradients are for atoms at rest. Vzz is the tensor's principal value of largest size. A coupling is the size of eQVzz/h, for the isotope's tabulated quadrupole moment Q (Stone, IAEA, INDC(NDS)-0833, 2021). A site's number counts its element's sites in the structure's order.", "Spin–orbit coupling is left out, which can move the gradients at and beside Lu. In our tests it moved some heavy elements' by next to nothing, and Bi's in Bi₂Se₃ by over half.", "The gradients are those of the magnetic state, whose order, uneven filling of the orbitals or slight distortion can give a site a gradient or an asymmetry that the structure's symmetry forbids. Where it makes a site's atoms differ, the largest is given. An NQR line leaves out the hyperfine field of that order, which would split it.", "The remaining notes are on the crystal's structure and ground state.", "r²SCAN can choose the wrong magnetic order, or give one to a crystal that really has none."], "caution": "The crystal's structure or ground state is in some doubt; see the notes after the results.", "structure": {"cell": {"a": 7.644, "c": 18.498}, "sites": [["Lu", "9d", 0.5, 0, 0.5], ["Mg", "6c", 0, 0, 0.3744], ["Cr", "3a", 0, 0, 0], ["S", "6c", 0, 0, 0.2442], ["S", "18h", 0.1531, 0.8469, 0.079]], "relaxed_in": "r²SCAN", "starting_structure": "a calculated one from the Materials Project"}, "values": {"sites": {"Lu": {"Vzz_1e21_V_per_m2": 5.48, "asymmetry": 0.32, "isotope": "175Lu", "quadrupole_coupling_size_MHz": 462, "highest_NQR_line_MHz": 98.0}, "Mg": {"Vzz_1e21_V_per_m2": 0.092, "asymmetry": 0.0, "Vzz_axis": "along c (towards a neighbouring S)", "isotope": "25Mg", "quadrupole_coupling_size_MHz": 0.442, "highest_NQR_line_MHz": 0.133}, "Cr": {"Vzz_1e21_V_per_m2": 0.69, "asymmetry": 0.0, "isotope": "53Cr", "quadrupole_coupling_size_MHz": 2.49, "highest_NQR_line_MHz": 1.24}, "S1": {"Vzz_1e21_V_per_m2": 1.99, "asymmetry": 0.0, "isotope": "33S", "quadrupole_coupling_size_MHz": 3.34, "highest_NQR_line_MHz": 1.67}, "S2": {"Vzz_1e21_V_per_m2": 6.15, "asymmetry": 0.48, "isotope": "33S", "quadrupole_coupling_size_MHz": 10.3, "highest_NQR_line_MHz": 5.35}}}, "ground_state": {"method": "r²SCAN", "program": "dft", "energy_above_hull_meV_per_atom": 38, "magnetic_order": "antiferromagnetic"}, "notes_on_the_results": {"notes": ["The remaining notes are on the crystal's structure and ground state.", "Without a U, the gap in r²SCAN of a compound with moments on an open d shell can be several times too narrow."]}, "run_times": {"this_property": ["r²SCAN single point with electric field gradients (28 atoms, 64 k-points, spin-polarised): 26 s on 16 vCPUs (Intel Xeon)."]}}